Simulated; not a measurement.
{"series": "A molecule breaks one of a surface atom's bonds (the proton's relay: none; the surface: Ge(100)-(2×1), with one F on each dimer atom; the site: 1; the bond: to F; the atom's end groups: F; the atom's bonds to the solid: 3)", "what_changes": "the etchant", "about": "These values are gathered from the members' own records, and the series may have further members that aren't given here. A pair of members is compared in the methods that have both. The methods disagree on it if two put it in opposite orders, each by more than any stated margin, and it's otherwise too close to tell if one is within that margin. Signs are counted likewise. A percentage is null where the mean size is within the margin. Agreement between methods doesn't show that they're right.", "quantities": [{"quantity": "the barrier from the lowest earlier minimum on the surface to the saddle, in eV", "methods_and_checks": ["Plane-wave PAW DFT on slabs in VASP 6.6.1, with no zero-point terms. A learned potential proposed the structures, r²SCAN+rVV10 converged them, and any other method is a single point on those. Where 17 saddles from the same search were set against experiments, mostly for small molecules on silicon and metals, r²SCAN+rVV10's energy from the gas was off by 0.38 eV on average (70% of their mean size), and too low in 16. Against seven measured activation energies of eliminations from silanes, halodisilanes and germanes in the gas, r²SCAN+rVV10 with zero-point terms was off by 0.18 eV on average (8%), and missed our mark on the changes between like reactions (0.28 eV off, or about 100% of their mean size). On those molecules ωB97M-V (7%) and CCSD(T) (5%) met our marks. The highest step of one atom's removal didn't predict the measured activation energies of eight whole etches of Si and SiO₂, and missed our mark. Three of those, all by halogens or their atoms, had a stage for which no path to a stable product was found, and the other five were off by 0.8 eV on average (about 80%). These checks, and any counts of repeated searches, are from calculations in our DFT code, another code. The quickest 26 of 28 steps that were searched afresh in both codes had the same sort of outcome, though in one a search found only a part of the path. Their r²SCAN+rVV10 barriers and other energies differed by a mean 0.018 eV (under 2%), and by at most 0.05 eV but for two reaction energies (0.13 and 0.28 eV), whose searches probably found different products. The other 2 weren't compared. RPBE has no dispersion term, so can put a state that dispersion binds, as it does a large adsorbed molecule, far too high. The methods' agreement is therefore also counted without it. A value “on a cluster” is a hybrid's on the slab, corrected to the named method on a cluster that is cut from it, and so isn't independent of that hybrid's."], "members": [{"member": "H₂O", "r²SCAN+rVV10": 0.68, "CCSD(T) on a cluster": 0.88, "HSE06-D3(BJ)": 0.74, "rev-vdW-DF2": 0.53, "RPBE": 0.71, "ωB97M-V on a cluster": 0.78}, {"member": "MeOH", "r²SCAN+rVV10": 0.43, "CCSD(T) on a cluster": 0.54, "HSE06-D3(BJ)": 0.46, "rev-vdW-DF2": 0.3, "RPBE": 0.47, "ωB97M-V on a cluster": 0.48}, {"member": "NH₃", "note": "Its own record lists a doubt.", "r²SCAN+rVV10": 0.45, "HSE06-D3(BJ)": 0.41, "rev-vdW-DF2": 0.49, "RPBE": 0.44, "ωB97M-V on a cluster": 0.38}], "agreement": {"margin": 0.03, "all methods but CCSD(T) on a cluster and RPBE and ωB97M-V on a cluster": {"on_each_member's_sign": {"agree": 3, "disagree": 0}, "on_each_pair's_order": {"agree": 2, "disagree": 1}}, "all methods": {"on_each_member's_sign": {"agree": 3, "disagree": 0}, "on_each_pair's_order": {"agree": 2, "disagree": 1}}, "HSE06-D3(BJ) against r²SCAN+rVV10": {"on_each_member's_sign": {"agree": 3, "disagree": 0}, "on_each_pair's_order": {"agree": 2, "disagree": 0, "too_close_to_tell": 1}, "mean_difference": 0.0167, "mean_absolute_difference_as_percent_of_the_mean_size": 8.3, "mean_absolute_difference_in_changes_between_members_as_percent_of_their_mean_size": 40.0}, "rev-vdW-DF2 against r²SCAN+rVV10": {"on_each_member's_sign": {"agree": 3, "disagree": 0}, "on_each_pair's_order": {"agree": 2, "disagree": 0, "too_close_to_tell": 1}, "mean_difference": -0.08, "mean_absolute_difference_as_percent_of_the_mean_size": 20.5, "mean_absolute_difference_in_changes_between_members_as_percent_of_their_mean_size": 76.0}, "RPBE against r²SCAN+rVV10": {"on_each_member's_sign": {"agree": 3, "disagree": 0}, "on_each_pair's_order": {"agree": 2, "disagree": 0, "too_close_to_tell": 1}, "mean_difference": 0.02, "mean_absolute_difference_as_percent_of_the_mean_size": 5.1, "mean_absolute_difference_in_changes_between_members_as_percent_of_their_mean_size": 20.0}, "ωB97M-V on a cluster against r²SCAN+rVV10": {"on_each_member's_sign": {"agree": 3, "disagree": 0}, "on_each_pair's_order": {"agree": 2, "disagree": 0, "too_close_to_tell": 1}, "mean_difference": 0.0267, "mean_absolute_difference_as_percent_of_the_mean_size": 14.1, "mean_absolute_difference_in_changes_between_members_as_percent_of_their_mean_size": 68.0}, "CCSD(T) on a cluster against r²SCAN+rVV10": {"on_each_member's_sign": {"agree": 2, "disagree": 0}, "on_each_pair's_order": {"agree": 1, "disagree": 0}, "mean_difference": 0.155, "mean_absolute_difference_as_percent_of_the_mean_size": 27.9, "mean_absolute_difference_in_changes_between_members_as_percent_of_their_mean_size": 36.0}}}, {"quantity": "the largest rise on the whole way from the reactants to the products, any desorption included, in eV", "methods_and_checks": ["Plane-wave PAW DFT on slabs in VASP 6.6.1, with no zero-point terms. A learned potential proposed the structures, r²SCAN+rVV10 converged them, and any other method is a single point on those. Where 17 saddles from the same search were set against experiments, mostly for small molecules on silicon and metals, r²SCAN+rVV10's energy from the gas was off by 0.38 eV on average (70% of their mean size), and too low in 16. Against seven measured activation energies of eliminations from silanes, halodisilanes and germanes in the gas, r²SCAN+rVV10 with zero-point terms was off by 0.18 eV on average (8%), and missed our mark on the changes between like reactions (0.28 eV off, or about 100% of their mean size). On those molecules ωB97M-V (7%) and CCSD(T) (5%) met our marks. The highest step of one atom's removal didn't predict the measured activation energies of eight whole etches of Si and SiO₂, and missed our mark. Three of those, all by halogens or their atoms, had a stage for which no path to a stable product was found, and the other five were off by 0.8 eV on average (about 80%). These checks, and any counts of repeated searches, are from calculations in our DFT code, another code. The quickest 26 of 28 steps that were searched afresh in both codes had the same sort of outcome, though in one a search found only a part of the path. Their r²SCAN+rVV10 barriers and other energies differed by a mean 0.018 eV (under 2%), and by at most 0.05 eV but for two reaction energies (0.13 and 0.28 eV), whose searches probably found different products. The other 2 weren't compared. RPBE has no dispersion term, so can put a state that dispersion binds, as it does a large adsorbed molecule, far too high. The methods' agreement is therefore also counted without it. A value “on a cluster” is a hybrid's on the slab, corrected to the named method on a cluster that is cut from it, and so isn't independent of that hybrid's."], "members": [{"member": "H₂O", "r²SCAN+rVV10": 0.9, "CCSD(T) on a cluster": 0.88, "HSE06-D3(BJ)": 0.74, "rev-vdW-DF2": 0.77, "RPBE": 0.71, "ωB97M-V on a cluster": 0.82}, {"member": "MeOH", "r²SCAN+rVV10": 0.78, "CCSD(T) on a cluster": 0.56, "HSE06-D3(BJ)": 0.6, "rev-vdW-DF2": 0.64, "RPBE": 0.47, "ωB97M-V on a cluster": 0.68}, {"member": "NH₃", "note": "Its own record lists a doubt.", "r²SCAN+rVV10": 1.18, "HSE06-D3(BJ)": 0.95, "rev-vdW-DF2": 1.14, "RPBE": 0.64, "ωB97M-V on a cluster": 0.96}], "agreement": {"margin": 0.03, "all methods but CCSD(T) on a cluster and RPBE and ωB97M-V on a cluster": {"on_each_member's_sign": {"agree": 3, "disagree": 0}, "on_each_pair's_order": {"agree": 3, "disagree": 0}}, "all methods": {"on_each_member's_sign": {"agree": 3, "disagree": 0}, "on_each_pair's_order": {"agree": 2, "disagree": 1}}, "HSE06-D3(BJ) against r²SCAN+rVV10": {"on_each_member's_sign": {"agree": 3, "disagree": 0}, "on_each_pair's_order": {"agree": 3, "disagree": 0}, "mean_difference": -0.19, "mean_absolute_difference_as_percent_of_the_mean_size": 19.9, "mean_absolute_difference_in_changes_between_members_as_percent_of_their_mean_size": 17.5}, "rev-vdW-DF2 against r²SCAN+rVV10": {"on_each_member's_sign": {"agree": 3, "disagree": 0}, "on_each_pair's_order": {"agree": 3, "disagree": 0}, "mean_difference": -0.103, "mean_absolute_difference_as_percent_of_the_mean_size": 10.8, "mean_absolute_difference_in_changes_between_members_as_percent_of_their_mean_size": 25.0}, "RPBE against r²SCAN+rVV10": {"on_each_member's_sign": {"agree": 3, "disagree": 0}, "on_each_pair's_order": {"agree": 2, "disagree": 1}, "mean_difference": -0.347, "mean_absolute_difference_as_percent_of_the_mean_size": 36.4, "mean_absolute_difference_in_changes_between_members_as_percent_of_their_mean_size": 87.5}, "ωB97M-V on a cluster against r²SCAN+rVV10": {"on_each_member's_sign": {"agree": 3, "disagree": 0}, "on_each_pair's_order": {"agree": 3, "disagree": 0}, "mean_difference": -0.133, "mean_absolute_difference_as_percent_of_the_mean_size": 14.0, "mean_absolute_difference_in_changes_between_members_as_percent_of_their_mean_size": 35.0}, "CCSD(T) on a cluster against r²SCAN+rVV10": {"on_each_member's_sign": {"agree": 2, "disagree": 0}, "on_each_pair's_order": {"agree": 1, "disagree": 0}, "mean_difference": -0.12, "mean_absolute_difference_as_percent_of_the_mean_size": 14.3, "mean_absolute_difference_in_changes_between_members_as_percent_of_their_mean_size": 166.7}}}, {"quantity": "the saddle's energy from the gas, in eV", "methods_and_checks": ["Plane-wave PAW DFT on slabs in VASP 6.6.1, with no zero-point terms. A learned potential proposed the structures, r²SCAN+rVV10 converged them, and any other method is a single point on those. Where 17 saddles from the same search were set against experiments, mostly for small molecules on silicon and metals, r²SCAN+rVV10's energy from the gas was off by 0.38 eV on average (70% of their mean size), and too low in 16. Against seven measured activation energies of eliminations from silanes, halodisilanes and germanes in the gas, r²SCAN+rVV10 with zero-point terms was off by 0.18 eV on average (8%), and missed our mark on the changes between like reactions (0.28 eV off, or about 100% of their mean size). On those molecules ωB97M-V (7%) and CCSD(T) (5%) met our marks. The highest step of one atom's removal didn't predict the measured activation energies of eight whole etches of Si and SiO₂, and missed our mark. Three of those, all by halogens or their atoms, had a stage for which no path to a stable product was found, and the other five were off by 0.8 eV on average (about 80%). These checks, and any counts of repeated searches, are from calculations in our DFT code, another code. The quickest 26 of 28 steps that were searched afresh in both codes had the same sort of outcome, though in one a search found only a part of the path. Their r²SCAN+rVV10 barriers and other energies differed by a mean 0.018 eV (under 2%), and by at most 0.05 eV but for two reaction energies (0.13 and 0.28 eV), whose searches probably found different products. The other 2 weren't compared. RPBE has no dispersion term, so can put a state that dispersion binds, as it does a large adsorbed molecule, far too high. The methods' agreement is therefore also counted without it. A value “on a cluster” is a hybrid's on the slab, corrected to the named method on a cluster that is cut from it, and so isn't independent of that hybrid's."], "members": [{"member": "H₂O", "r²SCAN+rVV10": -0.08, "CCSD(T) on a cluster": 0.25, "HSE06-D3(BJ)": 0.11, "rev-vdW-DF2": -0.1, "RPBE": 0.53, "ωB97M-V on a cluster": 0.11}, {"member": "MeOH", "r²SCAN+rVV10": -0.37, "CCSD(T) on a cluster": -0.12, "HSE06-D3(BJ)": -0.19, "rev-vdW-DF2": -0.39, "RPBE": 0.36, "ωB97M-V on a cluster": -0.21}, {"member": "NH₃", "note": "Its own record lists a doubt.", "r²SCAN+rVV10": -0.49, "HSE06-D3(BJ)": -0.39, "rev-vdW-DF2": -0.45, "RPBE": 0.12, "ωB97M-V on a cluster": -0.36}], "agreement": {"margin": 0.03, "all methods but CCSD(T) on a cluster and RPBE and ωB97M-V on a cluster": {"on_each_member's_sign": {"agree": 2, "disagree": 1}, "on_each_pair's_order": {"agree": 3, "disagree": 0}}, "all methods": {"on_each_member's_sign": {"agree": 0, "disagree": 3}, "on_each_pair's_order": {"agree": 3, "disagree": 0}}, "HSE06-D3(BJ) against r²SCAN+rVV10": {"on_each_member's_sign": {"agree": 2, "disagree": 1}, "on_each_pair's_order": {"agree": 3, "disagree": 0}, "mean_difference": 0.157, "mean_absolute_difference_as_percent_of_the_mean_size": 50.0, "mean_absolute_difference_in_changes_between_members_as_percent_of_their_mean_size": 22.0}, "rev-vdW-DF2 against r²SCAN+rVV10": {"on_each_member's_sign": {"agree": 3, "disagree": 0}, "on_each_pair's_order": {"agree": 3, "disagree": 0}, "mean_difference": 0.0, "mean_absolute_difference_as_percent_of_the_mean_size": 8.5, "mean_absolute_difference_in_changes_between_members_as_percent_of_their_mean_size": 14.6}, "RPBE against r²SCAN+rVV10": {"on_each_member's_sign": {"agree": 0, "disagree": 3}, "on_each_pair's_order": {"agree": 3, "disagree": 0}, "mean_difference": 0.65, "mean_absolute_difference_as_percent_of_the_mean_size": 207.4, "mean_absolute_difference_in_changes_between_members_as_percent_of_their_mean_size": 29.3}, "ωB97M-V on a cluster against r²SCAN+rVV10": {"on_each_member's_sign": {"agree": 2, "disagree": 1}, "on_each_pair's_order": {"agree": 3, "disagree": 0}, "mean_difference": 0.16, "mean_absolute_difference_as_percent_of_the_mean_size": 51.1, "mean_absolute_difference_in_changes_between_members_as_percent_of_their_mean_size": 14.6}, "CCSD(T) on a cluster against r²SCAN+rVV10": {"on_each_member's_sign": {"agree": 1, "disagree": 1}, "on_each_pair's_order": {"agree": 1, "disagree": 0}, "mean_difference": 0.29, "mean_absolute_difference_as_percent_of_the_mean_size": 128.9, "mean_absolute_difference_in_changes_between_members_as_percent_of_their_mean_size": 27.6}}}, {"quantity": "the adsorption energy, in eV", "methods_and_checks": ["Plane-wave PAW DFT on slabs in VASP 6.6.1, with no zero-point terms. A learned potential proposed the structures, r²SCAN+rVV10 converged them, and any other method is a single point on those. Where 17 saddles from the same search were set against experiments, mostly for small molecules on silicon and metals, r²SCAN+rVV10's energy from the gas was off by 0.38 eV on average (70% of their mean size), and too low in 16. Against seven measured activation energies of eliminations from silanes, halodisilanes and germanes in the gas, r²SCAN+rVV10 with zero-point terms was off by 0.18 eV on average (8%), and missed our mark on the changes between like reactions (0.28 eV off, or about 100% of their mean size). On those molecules ωB97M-V (7%) and CCSD(T) (5%) met our marks. The highest step of one atom's removal didn't predict the measured activation energies of eight whole etches of Si and SiO₂, and missed our mark. Three of those, all by halogens or their atoms, had a stage for which no path to a stable product was found, and the other five were off by 0.8 eV on average (about 80%). These checks, and any counts of repeated searches, are from calculations in our DFT code, another code. The quickest 26 of 28 steps that were searched afresh in both codes had the same sort of outcome, though in one a search found only a part of the path. Their r²SCAN+rVV10 barriers and other energies differed by a mean 0.018 eV (under 2%), and by at most 0.05 eV but for two reaction energies (0.13 and 0.28 eV), whose searches probably found different products. The other 2 weren't compared. RPBE has no dispersion term, so can put a state that dispersion binds, as it does a large adsorbed molecule, far too high. The methods' agreement is therefore also counted without it. A value “on a cluster” is a hybrid's on the slab, corrected to the named method on a cluster that is cut from it, and so isn't independent of that hybrid's."], "members": [{"member": "H₂O", "r²SCAN+rVV10": -0.76, "CCSD(T) on a cluster": -0.63, "HSE06-D3(BJ)": -0.63, "rev-vdW-DF2": -0.63, "RPBE": -0.17, "ωB97M-V on a cluster": -0.67}, {"member": "MeOH", "r²SCAN+rVV10": -0.8, "CCSD(T) on a cluster": -0.67, "HSE06-D3(BJ)": -0.64, "rev-vdW-DF2": -0.69, "RPBE": -0.1, "ωB97M-V on a cluster": -0.69}, {"member": "NH₃", "note": "Its own record lists a doubt.", "r²SCAN+rVV10": -0.94, "HSE06-D3(BJ)": -0.8, "rev-vdW-DF2": -0.94, "RPBE": -0.32, "ωB97M-V on a cluster": -0.75}], "agreement": {"margin": 0.03, "all methods but CCSD(T) on a cluster and RPBE and ωB97M-V on a cluster": {"on_each_member's_sign": {"agree": 3, "disagree": 0}, "on_each_pair's_order": {"agree": 2, "disagree": 0, "too_close_to_tell": 1}}, "all methods": {"on_each_member's_sign": {"agree": 3, "disagree": 0}, "on_each_pair's_order": {"agree": 2, "disagree": 1}}, "HSE06-D3(BJ) against r²SCAN+rVV10": {"on_each_member's_sign": {"agree": 3, "disagree": 0}, "on_each_pair's_order": {"agree": 2, "disagree": 0, "too_close_to_tell": 1}, "mean_difference": 0.143, "mean_absolute_difference_as_percent_of_the_mean_size": 17.2, "mean_absolute_difference_in_changes_between_members_as_percent_of_their_mean_size": 16.7}, "rev-vdW-DF2 against r²SCAN+rVV10": {"on_each_member's_sign": {"agree": 3, "disagree": 0}, "on_each_pair's_order": {"agree": 3, "disagree": 0}, "mean_difference": 0.08, "mean_absolute_difference_as_percent_of_the_mean_size": 9.6, "mean_absolute_difference_in_changes_between_members_as_percent_of_their_mean_size": 72.2}, "RPBE against r²SCAN+rVV10": {"on_each_member's_sign": {"agree": 3, "disagree": 0}, "on_each_pair's_order": {"agree": 2, "disagree": 1}, "mean_difference": 0.637, "mean_absolute_difference_as_percent_of_the_mean_size": 76.4, "mean_absolute_difference_in_changes_between_members_as_percent_of_their_mean_size": 61.1}, "ωB97M-V on a cluster against r²SCAN+rVV10": {"on_each_member's_sign": {"agree": 3, "disagree": 0}, "on_each_pair's_order": {"agree": 2, "disagree": 0, "too_close_to_tell": 1}, "mean_difference": 0.13, "mean_absolute_difference_as_percent_of_the_mean_size": 15.6, "mean_absolute_difference_in_changes_between_members_as_percent_of_their_mean_size": 55.6}, "CCSD(T) on a cluster against r²SCAN+rVV10": {"on_each_member's_sign": {"agree": 2, "disagree": 0}, "on_each_pair's_order": {"agree": 1, "disagree": 0}, "mean_difference": 0.13, "mean_absolute_difference_as_percent_of_the_mean_size": 16.7, "mean_absolute_difference_in_changes_between_members_as_percent_of_their_mean_size": 0.0}}}, {"quantity": "the reaction energy, in eV", "methods_and_checks": ["Plane-wave PAW DFT on slabs in VASP 6.6.1, with no zero-point terms. A learned potential proposed the structures, r²SCAN+rVV10 converged them, and any other method is a single point on those. Where 17 saddles from the same search were set against experiments, mostly for small molecules on silicon and metals, r²SCAN+rVV10's energy from the gas was off by 0.38 eV on average (70% of their mean size), and too low in 16. Against seven measured activation energies of eliminations from silanes, halodisilanes and germanes in the gas, r²SCAN+rVV10 with zero-point terms was off by 0.18 eV on average (8%), and missed our mark on the changes between like reactions (0.28 eV off, or about 100% of their mean size). On those molecules ωB97M-V (7%) and CCSD(T) (5%) met our marks. The highest step of one atom's removal didn't predict the measured activation energies of eight whole etches of Si and SiO₂, and missed our mark. Three of those, all by halogens or their atoms, had a stage for which no path to a stable product was found, and the other five were off by 0.8 eV on average (about 80%). These checks, and any counts of repeated searches, are from calculations in our DFT code, another code. The quickest 26 of 28 steps that were searched afresh in both codes had the same sort of outcome, though in one a search found only a part of the path. Their r²SCAN+rVV10 barriers and other energies differed by a mean 0.018 eV (under 2%), and by at most 0.05 eV but for two reaction energies (0.13 and 0.28 eV), whose searches probably found different products. The other 2 weren't compared. RPBE has no dispersion term, so can put a state that dispersion binds, as it does a large adsorbed molecule, far too high. The methods' agreement is therefore also counted without it. A value “on a cluster” is a hybrid's on the slab, corrected to the named method on a cluster that is cut from it, and so isn't independent of that hybrid's."], "members": [{"member": "H₂O", "r²SCAN+rVV10": 0.15, "CCSD(T) on a cluster": 0.09, "HSE06-D3(BJ)": 0.11, "rev-vdW-DF2": 0.13, "RPBE": 0.2, "ωB97M-V on a cluster": 0.15}, {"member": "MeOH", "r²SCAN+rVV10": -0.02, "CCSD(T) on a cluster": -0.11, "HSE06-D3(BJ)": -0.04, "rev-vdW-DF2": -0.05, "RPBE": 0.17, "ωB97M-V on a cluster": -0.02}, {"member": "NH₃", "note": "Its own record lists a doubt. It's to the lowest product found. The path's own is +0.24 eV in r²SCAN+rVV10.", "r²SCAN+rVV10": 0.18, "HSE06-D3(BJ)": 0.09, "rev-vdW-DF2": 0.13, "RPBE": 0.26}], "agreement": {"margin": 0.03, "all methods but CCSD(T) on a cluster and RPBE and ωB97M-V on a cluster": {"on_each_member's_sign": {"agree": 2, "disagree": 0, "too_close_to_tell": 1}, "on_each_pair's_order": {"agree": 2, "disagree": 0, "too_close_to_tell": 1}}, "all methods": {"on_each_member's_sign": {"agree": 2, "disagree": 1}, "on_each_pair's_order": {"agree": 1, "disagree": 0, "too_close_to_tell": 2}}, "HSE06-D3(BJ) against r²SCAN+rVV10": {"on_each_member's_sign": {"agree": 2, "disagree": 0, "too_close_to_tell": 1}, "on_each_pair's_order": {"agree": 2, "disagree": 0, "too_close_to_tell": 1}, "mean_difference": -0.05, "mean_absolute_difference_as_percent_of_the_mean_size": 42.9, "mean_absolute_difference_in_changes_between_members_as_percent_of_their_mean_size": 35.0}, "rev-vdW-DF2 against r²SCAN+rVV10": {"on_each_member's_sign": {"agree": 2, "disagree": 0, "too_close_to_tell": 1}, "on_each_pair's_order": {"agree": 2, "disagree": 0, "too_close_to_tell": 1}, "mean_difference": -0.0333, "mean_absolute_difference_as_percent_of_the_mean_size": 28.6, "mean_absolute_difference_in_changes_between_members_as_percent_of_their_mean_size": 15.0}, "RPBE against r²SCAN+rVV10": {"on_each_member's_sign": {"agree": 2, "disagree": 0, "too_close_to_tell": 1}, "on_each_pair's_order": {"agree": 1, "disagree": 0, "too_close_to_tell": 2}, "mean_difference": 0.107, "mean_absolute_difference_as_percent_of_the_mean_size": 91.4, "mean_absolute_difference_in_changes_between_members_as_percent_of_their_mean_size": 70.0}, "CCSD(T) on a cluster against r²SCAN+rVV10": {"on_each_member's_sign": {"agree": 1, "disagree": 0, "too_close_to_tell": 1}, "on_each_pair's_order": {"agree": 1, "disagree": 0}, "mean_difference": -0.075, "mean_absolute_difference_as_percent_of_the_mean_size": 88.2, "mean_absolute_difference_in_changes_between_members_as_percent_of_their_mean_size": 17.6}, "ωB97M-V on a cluster against r²SCAN+rVV10": {"on_each_member's_sign": {"agree": 1, "disagree": 0, "too_close_to_tell": 1}, "on_each_pair's_order": {"agree": 1, "disagree": 0}, "mean_difference": 0.0, "mean_absolute_difference_as_percent_of_the_mean_size": 0.0, "mean_absolute_difference_in_changes_between_members_as_percent_of_their_mean_size": 0.0}}}]}